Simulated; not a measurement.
{"formula": "C14H19NO3", "space_group": "P2_1", "property": "orbital make-up of the electronic states", "method": {"name": "r²SCAN+rVV10, with Löwdin's projections of the states", "program": "our DFT code", "known_error": "In our tests on 61 crystals, our DFT code and VASP agreed within 0.05 eV on a centre and 1 point on a share nine times in ten, but another choice of orbitals often changes a share by 10 to 60% of itself, and typically moves a centre by 0.1 eV, or by 0.3 for an early metal's d and 0.7 for a metal's p."}, "notes": ["Our DFT code projects the states on free atoms' orbitals, made orthogonal by Löwdin's method, and our own script averages over energy, so counts and shares are approximate.", "A shell's centre is the mean energy of the middle 80% of its filled states, over all its element's atoms, and its marks are the means around their 10% and 90% points. Its count includes its share of the bonds, so a formally empty shell has one too.", "Energies are from the valence-band top, and states are counted down to −12 eV. A shell may have gaps between its marks, so its centre is a mean and needn't be a level. Weight in a distant band can pull a mark far out, and the centre too.", "The shares of the highest filled and the lowest empty state are means over any states that are degenerate with them. Those within 0.3 eV can differ, since a flatter band nearby can outweigh that state.", "The rest of the states lies in shells that aren't named, such as most elements' outer s, or in no orbital, as between the atoms.", "The remaining notes are on the crystal's structure and ground state.", "In a crystal of molecules, the gap in r²SCAN+rVV10 was typically 35 to 45% narrower than by G₀W₀ in our tests."], "caution": "Some of these results are doubtful; see the notes after them.", "values": {"filled_shells": {"C 2p": {"electrons_per_atom": 2.8, "centre_eV": -4.37, "lower_mark_eV": -8.4, "upper_mark_eV": -0.9}, "H 1s": {"electrons_per_atom": 0.7, "centre_eV": -4.89, "lower_mark_eV": -9.2, "upper_mark_eV": -1.8}, "O 2p": {"electrons_per_atom": 4.7, "centre_eV": -3.13, "lower_mark_eV": -7.6, "upper_mark_eV": -0.3}, "N 2p": {"electrons_per_atom": 3.3, "centre_eV": -4.56, "lower_mark_eV": -10.0, "upper_mark_eV": -0.2}}, "shares_within_0.3_eV_of_the_valence_band_top_percent": {"C 2p": 43, "O 2p": 39, "N 2p": 9, "H 1s": 7, "the rest": 2}, "shares_within_0.3_eV_of_the_conduction_band_bottom_percent": {"C 2p": 86, "H 1s": 3, "O 2p": 1, "N 2p": 1, "the rest": 8}, "shares_of_the_highest_filled_state_percent": {"C 2p": 71, "N 2p": 12, "O 2p": 12, "H 1s": 4, "the rest": 1}, "shares_of_the_lowest_empty_state_percent": {"C 2p": 87, "H 1s": 3, "O 2p": 1, "N 2p": 1, "the rest": 9}}, "structure": {"cell": {"a": 6.027, "b": 8.208, "c": 13.194, "beta": 104.09}, "sites": [["C", "2a", 0.0213, -0.0052, 0.2092], ["C", "2a", 0.0219, 0.6058, 0.0764], ["C", "2a", 0.0684, 0.0833, 0.0303], ["C", "2a", 0.0689, 0.5256, 0.9067], ["C", "2a", 0.0855, 0.7825, 0.7405], ["C", "2a", 0.1632, 0.5561, 0.6481], ["C", "2a", 0.2021, 0.0035, 0.6278], ["C", "2a", 0.2478, 0.7002, 0.5986], ["C", "2a", 0.2566, 0.8377, 0.6778], ["C", "2a", 0.2513, 0.5737, 0.1206], ["C", "2a", 0.2801, 0, 0.2491], ["C", "2a", 0.2989, 0.4922, 0.952], ["C", "2a", 0.3728, 0.0509, 0.5644], ["C", "2a", 0.3906, 0.5172, 0.0579], ["H", "2a", 0.0359, 0.3734, 0.7746], ["H", "2a", 0.0876, 0.1468, 0.8746], ["H", "2a", 0.0312, 0.9977, 0.574], ["H", "2a", 0.0867, 0.3296, 0.2943], ["H", "2a", 0.1334, 0.8184, 0.8225], ["H", "2a", 0.1213, 0.7263, 0.5255], ["H", "2a", 0.1737, 0.2251, 0.6797], ["H", "2a", 0.2472, 0.1109, 0.0633], ["H", "2a", 0.2764, 0.2797, 0.5384], ["H", "2a", 0.3266, 0.973, 0.3325], ["H", "2a", 0.3491, 0.1195, 0.2373], ["H", "2a", 0.3231, 0.5926, 0.2034], ["H", "2a", 0.3592, 0.909, 0.2088], ["H", "2a", 0.4059, 0.4444, 0.9035], ["H", "2a", 0.4104, 0.675, 0.5796], ["H", "2a", 0.3944, 0.9492, 0.5141], ["H", "2a", 0.4273, 0.8428, 0.7312], ["H", "2a", 0.4303, 0.9924, 0.9077], ["H", "2a", 0.4597, 0.5744, 0.3815], ["O", "2a", 0.1596, 0.4127, 0.6172], ["O", "2a", 0.2027, 0.1161, 0.7099], ["O", "2a", 0.3007, 0.1857, 0.4971], ["N", "2a", 0.0886, 0.6052, 0.7308]], "relaxed_in": "r²SCAN+rVV10", "starting_structure": "a measured one from the Crystallography Open Database"}, "ground_state": {"method": "r²SCAN+rVV10", "program": "our DFT code", "energy_above_hull_meV_per_atom": 141, "magnetic_order": "none"}, "notes_on_the_results": {"notes": ["What a shell has below the lowest energy that is counted, as in the 2s bands of N, O and F, is left out, so its count can be short. That limit may run through a band here, so the marks and centres of N 2p may depend on it."]}, "run_times": {"this_property": ["Our DFT code, r²SCAN+rVV10 single point with density of states (74 atoms, 45 k-points, 350-point k-mesh for the density of states): 8.2 min on 16 vCPUs (Intel Xeon)."]}}